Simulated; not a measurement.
{"material": "amorphous Al₀.₆P₀.₄O₁.₁₆N₀.₅ on GaN", "family": "amorphous insulators on GaN and silicon carbide", "design": {"channel": "GaN", "host": "Al", "guest": "P", "share": 0.4, "nitrogen": 0.3}, "what": "band alignment of amorphous Al₀.₆P₀.₄O₁.₁₆N₀.₅ on GaN(0001)", "method": "The line-up is the mean of 10 stacks in r²SCAN, and the insulator's edges are the median of 5 vibrating cells in dielectric-dependent PBE0. All were quenched with the learned potential PET-MAD. The channel's edges are HSE06's, with spin–orbit coupling. The code is our DFT code, but for the channel's lattice and spin–orbit shift and the permittivity, which are VASP's. The interfaces are abrupt, with no interlayer. A stack has a gap if r²SCAN gives it over 0.3 eV at its one k-point. The others are averaged in, and the barriers are unsound if they are the majority. The optical permittivity is from r²SCAN in VASP.", "check_against_measurements": {"summary": "Barriers for holes were compared with 18 photoemission values from three groups, mostly of simple oxides on GaN. A change of insulator within one group's values was 0.63 eV off, against 1.03 eV for predicting no change, but among the metal oxides alone it was hardly better than predicting no change. Barriers for electrons failed the same check (1.6 eV off, no better than no change), and oxynitrides, the interface's own dipole and the other properties are unchecked.", "properties": {"barrier for holes": {"bar": "missed, with an error in a change of 0.63 eV, where 0.5 was allowed and predicting no change gives 1.03", "least_change_taken_as_resolved": "0.65 eV"}}, "failed": {"barrier for electrons": "an error in a change of 1.63 eV, against a bar of 0.50 and 1.60 for predicting no change"}}, "known_limit": "Against 12 measured cases on GaN and SiC, ten of this method's conduction edges were within about 0.8 eV, as often high as low. MgO's was about 3 eV too low, and that of an oxide of Al and Ti 1.5 eV too high. So a change in the barrier for electrons between insulators was no better than predicting none.", "caveats": ["By our own rule, a cell is partly crystallised if its cations' strongest Bragg peak is over half a perfect crystal's. Glassy ones have 0.15 to 0.4 of it, and some lie between.", "The hybrid's gaps of these glasses can miss those of real films by about 2 eV either way. Silica's is 9.9 eV against a measured 8.9 (Afanas'ev and Stesmans, 2000), and MgO's barriers on GaN are 2.3 eV for holes and 0.1 for electrons, against a measured 1.2 and 2.8 (Supardan and colleagues, 2019)."], "against_photoemission": "This very pair wasn't compared. In the check's Al₂O₃ on GaN, the insulator's conduction edge over the channel's valence edge is 0.13 eV above the median of 3 series of measurements (whose values span 0.8 eV), and the barrier for holes is within 0.1 eV of the median of 2 series of measurements (whose values span 0.8 eV). In the check's Al₀.₆₄Ti₀.₃₆O₁.₆₈ on GaN, the insulator's conduction edge over the channel's valence edge is 1.55 eV above one group's measured value, and the barrier for holes is 0.66 eV above one group's measured value. Nitrogen moves the valence edge, and this design may miss by another amount.", "percent_of_stacks_with_a_gap": 50.0, "channel_gap_ev": 3.154, "values": {"electron_barrier_ev": 3.317, "hole_barrier_ev": 0.273, "insulator_gap_ev": 6.744, "density_g_cm3": 2.573, "optical_permittivity": 2.698}, "standard_errors_of_sampling": {"electron_barrier_ev": 0.173, "hole_barrier_ev": 0.178, "insulator_gap_ev": 0.226, "density_g_cm3": 0.059, "optical_permittivity": 0.042}, "partly_crystallised_but_counted_with_the_rest": {"stacks": "0 of 10", "cells_of_the_glass": "0 of 5"}, "definitions": "The barrier for holes is the channel's valence edge less the insulator's, and that for electrons is the insulator's conduction edge less the channel's. By our own rule, the glass's valence edge passes over one filled level for every 20 anions, which in oxides usually puts it 0.2 to 0.7 eV under the highest, and with nitrogen can put it further. Its conduction edge passes over up to as many empty levels that are spread over fewer than ten atoms.", "run_times": ["r²SCAN and HSE06 on the channel's crystal in our DFT code (4 atoms): 11 s on 16 vCPUs (Intel Xeon).", "melt, quench and vibrations of the glass with PET-MAD, 6 runs (119 atoms): 1,850 to 2,402 s each on 4 vCPUs (AMD EPYC).", "r²SCAN relaxation of the glass in our DFT code, with no result: 1,349 s on 16 vCPUs (Intel Xeon).", "r²SCAN relaxation of the glass in our DFT code, 5 runs (119 atoms): 199 to 255 s each on 16 vCPUs (AMD EPYC, Intel Xeon).", "levels of the glass in our DFT code, once with HSE06 and twice with dielectric-dependent PBE0, 5 runs (119 atoms): 127 to 495 s each on 16 vCPUs (AMD EPYC, Intel Xeon).", "melt and quench of the insulator on the channel with PET-MAD, 10 runs (303 atoms): 681 to 2,543 s each on 16 vCPUs (AMD EPYC, Intel Xeon).", "r²SCAN relaxation of the stack in our DFT code, 10 runs (393 atoms): 301 to 726 s each on 16 vCPUs (AMD EPYC, Intel Xeon)."]}